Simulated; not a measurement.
{"formula": "K2CaZr(C2O4)4·8H2O", "space_group": "I-4", "property": "surface energy and band edges", "of": {"face": "(1 1 2)", "terminations": ["half a plane of O, with CH (out of C2O4H4) at 0.98 Å, O (out of 3 O) at 1.43 Å, O at 1.83 Å, O2H2 (out of CO2H2) at 2.09 Å, CO3H (out of CO3H2) at 2.27 Å, O at 2.48 Å, C2H2 at 2.77 Å, OH2 at 2.95 Å and O at 3.31 Å beneath it as cut", "O, with H (out of CO3H2) at 0.82 Å, C (out of CO2H2) at 1.09 Å, O at 1.46 Å, 2 O (out of 3 O) at 1.82 Å, CO4H3 (out of C2O4H4) at 2.19 Å, O at 2.47 Å, C2H2 at 2.76 Å, OH2 at 2.93 Å, half a plane of O at 3.24 Å and O at 3.36 Å beneath it as cut"]}, "method": {"name": "r²SCAN+rVV10 on a slab", "program": "dft"}, "notes": ["The cut isn't flat, but goes round some atoms.", "The slab's two sides differ, so its energy and stress are their means, and any pair of numbers is in the order of the terminations.", "The slab is bare and stoichiometric. A learned potential (PET-OMat) chose its cut and starting positions, from which r²SCAN+rVV10 relaxed it, with its middle held.", "The remaining notes are on the crystal's structure and ground state.", "The gap in r²SCAN+rVV10 is typically 20 to 30% too narrow, by our tests."], "caution": "Some of these results are doubtful; see the notes after them.", "structure": {"cell": {"a": 11.294, "c": 8.66}, "sites": [["K", "2a", 0, 0, 0], ["K", "2c", 0, 0.5, 0.25], ["Ca", "2b", 0, 0, 0.5], ["Zr", "2d", 0, 0.5, 0.75], ["H", "8g", 0.0911, 0.2459, 0.2624], ["H", "8g", 0.0917, 0.7413, 0.9906], ["H", "8g", 0.1684, 0.7499, 0.1394], ["H", "8g", 0.1678, 0.2509, 0.1123], ["C", "8g", 0.0015, 0.2782, 0.5465], ["C", "8g", 0.0072, 0.7685, 0.7122], ["O", "8g", 0.0035, 0.2062, 0.4386], ["O", "8g", 0.005, 0.687, 0.8154], ["O", "8g", 0.0066, 0.3899, 0.5367], ["O", "8g", 0.016, 0.8755, 0.7341], ["O", "8g", 0.1469, 0.2951, 0.2057], ["O", "8g", 0.1478, 0.792, 0.044]], "relaxed_in": "r²SCAN+rVV10", "starting_structure": "a measured one from the Crystallography Open Database", "slab": {"atoms": 260, "thickness_A": 19.0, "surface_cell": {"a": 9.08, "b": 15.97, "gamma": 90.0}}}, "values": {"mean_surface_energy_J_per_m2": null, "ionisation_energy_eV": null, "electron_affinity_eV": null}, "ground_state": {"method": "r²SCAN+rVV10", "program": "dft", "energy_above_hull_meV_per_atom": 35, "magnetic_order": "none"}, "notes_on_the_results": {"notes": ["More than 3.5 Å below the face, neighbouring atoms move 1.3 Å against each other as the slab relaxes, so it may no longer be a piece of this crystal. So its figures are unreliable, and none is given as a value.", "The cut breaks 4.1 K–O (2.70 to 2.78 Å) and 2.8 Ca–O (2.39 to 2.47 Å) bonds per nm², besides 6.9 H···O (1.82 to 1.91 Å) hydrogen bonds, for the two new faces together."], "on_the_method": {"known_error": "None applies, since it gives no value."}}, "run_times": {"this_property": ["The learned potential PET-OMat, first guess at the structure, which DFT may not use (52 atoms): 22 s on 4 vCPUs (AMD EPYC).", "The learned potential PET-OMat, screening and relaxations of candidate slabs, 7 runs: from 11 s (at most 128 atoms) to 19 min (at most 200 atoms, 7 faces) on 16 vCPUs, summing to 52 min.", "r²SCAN+rVV10 single point, 17 runs: from 13 s (52 atoms, 30 k-points) to 22 min (260 atoms, 24 k-points, cell with vacuum) on 16 vCPUs, summing to 65 min.", "r²SCAN+rVV10 relaxation in a fixed cell, 4 runs (4 k-points, cell with vacuum): from 52 s (104 atoms, 8 steps) to 7.4 min (260 atoms, 14 steps) on 16 vCPUs (Intel Xeon), summing to 14 min.", "r²SCAN+rVV10 single point with band energies, 3 runs: from 9 s (52 atoms, 3×3×3 k-mesh, bands at 1 k-point) to 4.5 min (260 atoms, 6 k-points, bands at 14 k-points, cell with vacuum) on 16 vCPUs, summing to 7.1 min.", "HSE06 single point with band energies (52 atoms, 3×3×3 k-mesh, bands at 1 k-point): 30 s on 16 vCPUs (AMD EPYC).", "HSE06 single point (104 atoms, 4 k-points, cell with vacuum): 3.5 min on 16 vCPUs (Intel Xeon).", "Together these used 38 vCPU-hours.", "These runs were for 6 cuts of its faces together."]}}